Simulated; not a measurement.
{"material": "amorphous Nb₂O₅ on InGaAs₂", "family": "amorphous insulators on silicon, germanium and other cubic channels", "design": {"channel": "InGaAs2", "host": "Nb", "guest": null, "share": 0.4, "nitrogen": 0}, "what": "one periodic stack of amorphous Nb₂O₅ and InGaAs₂(001), with two interfaces", "formula": "Ga24In24Nb40As40O112", "method": "A stack is periodic, with two abrupt interfaces on InGaAs₂(001), and has no native oxide, interlayer, hydrogen or fixed charge. Both of the channel's faces end in Ga and In. The insulator has just enough extra anions to take the electrons of the faces' cut bonds. The channel is an unstrained, ordered cell of eight atoms, and not a random alloy. The insulator was melted and quenched between the faces by the learned potential PET-MAD, with every mass set to 25 u, under restraints that keep the channel whole, its back bonds free of anions, the anions apart and the film unpolarised. Then r²SCAN relaxed it for up to about eight steps at one k-point, with the channel's inner planes held, and lined up the two sides by the potentials at their atoms. The insulator's edges are medians over 6 cells of the glass alone, which PET-MAD quenched and r²SCAN relaxed. They are from PBE0 with 1/ε∞ of exact exchange, in one snapshot of PET-MAD's zero-point and 300 K vibrations. The channel's edges are HSE06's at r²SCAN's lattice, with the valence edge raised as spin–orbit coupling raises r²SCAN's. The code is our DFT code, but for the channel's lattice and spin–orbit shift and the glass's ε∞, which are VASP's.", "check_against_measurements": {"summary": "This method failed its check, against internal photoemission from one group on 12 channels and photoemission from seven groups on silicon. Between channels, a change in the insulator's conduction edge over the channel's valence edge was 0.68 eV off (root mean square), where 0.5 was allowed and predicting no change gives 0.70. A change of insulator was 0.69 eV off for electrons, against 0.64, and 0.87 for holes, against 0.92. Without silica, both were about twice as far off as predicting no change. Against internal photoemission, the conduction edges of insulators other than silica lay 0.5 eV too low on silicon, on average, and 0.5 eV too high on germanium. Barriers for holes were 0.7 eV too high on average, and Al₂O₃'s and HfO₂'s on silicon 0.9 to 2.3 eV too high. Nine of the alloy channels weren't compared, SiGe among them. The channel's gap, which the barrier for electrons subtracts, is unchecked, as are the density, the permittivity and the bonds.", "properties": {}}, "caveats": ["The potential feels no long-range field, and it sets where the ions near the interface end up, and so the interface's dipole. Melting eight pairs again in r²SCAN moved their mean barriers by up to 0.7 eV, and the standard errors leave that out.", "A stack has a gap if r²SCAN gives it over 0.3 eV at its one k-point. The others are averaged in, and the mean is unsound if they are the majority.", "By our own rule, a cell is partly crystallised if its cations' strongest Bragg peak is over half a perfect crystal's. Glassy ones have 0.15 to 0.4 of it, and some lie between.", "The hybrid's gaps of these glasses can miss those of real films by about 2 eV either way. Silica's is 9.9 eV against a measured 8.9 (Afanas'ev and Stesmans, 2000)."], "this_stack": {"electron_barrier_ev": 1.65, "hole_barrier_ev": 3.098, "r2scan_gap_at_one_k_point_ev": 1.31}, "mean_of_all_stacks": {"electron_barrier_ev": 1.499, "hole_barrier_ev": 3.249, "percent_with_a_gap": 90.0}, "partly_crystallised": false, "strongest_bragg_peak_of_the_cations": 0.189, "mean_atom_of_the_channel_faces": {"bonds_to_insulator_anions": 2.25, "bonds_to_insulator_cations": 0.0, "bonds_along_the_face": 0.0, "share_with_under_four_bonds": 0.0}, "largest_force_left_ev_angstrom": 0.153, "quench_ps": 14.1, "structure_from_learned_potential": {"lattice_angstrom": [[11.782, 0.0, 0.0], [0.0, 11.782, 0.0], [0.0, 0.0, 36.478]], "sites_fractional": [["Ga", 0.0007, 0.9942, 0.3971], ["In", 0.1995, 0.1982, 0.4043], ["Ga", 0.9977, 0.5094, 0.3959], ["In", 0.1886, 0.7215, 0.4069], ["Ga", 0.544, 0.0461, 0.4091], ["In", 0.7478, 0.2611, 0.3994], ["Ga", 0.493, 0.5201, 0.3977], ["In", 0.8018, 0.7967, 0.4251], ["As", 0.1114, 0.3635, 0.3631], ["As", 0.3871, 0.1276, 0.3687], ["As", 0.1144, 0.8695, 0.3587], ["As", 0.3697, 0.6472, 0.3653], ["As", 0.6043, 0.3793, 0.3603], ["As", 0.8855, 0.1305, 0.3624], ["As", 0.6351, 0.8821, 0.3733], ["As", 0.8781, 0.6492, 0.3644], ["Ga", 0.0007, 0.2514, 0.321], ["In", 0.2581, 0.0019, 0.3241], ["Ga", 0.9968, 0.7493, 0.3208], ["In", 0.2514, 0.4996, 0.3249], ["Ga", 0.4939, 0.247, 0.3229], ["In", 0.7474, 0.9961, 0.3243], ["Ga", 0.5057, 0.7615, 0.3269], ["In", 0.7526, 0.5088, 0.3244], ["As", 0.1151, 0.125, 0.2826], ["As", 0.385, 0.375, 0.2826], ["As", 0.1151, 0.625, 0.2826], ["As", 0.385, 0.875, 0.2826], ["As", 0.6151, 0.125, 0.2826], ["As", 0.885, 0.375, 0.2826], ["As", 0.6151, 0.625, 0.2826], ["As", 0.885, 0.875, 0.2826], ["Ga", 0.0, 0.0, 0.2422], ["In", 0.25, 0.25, 0.2422], ["Ga", 0.0, 0.5, 0.2422], ["In", 0.25, 0.75, 0.2422], ["Ga", 0.5, 0.0, 0.2422], ["In", 0.75, 0.25, 0.2422], ["Ga", 0.5, 0.5, 0.2422], ["In", 0.75, 0.75, 0.2422], ["As", 0.1151, 0.375, 0.2019], ["As", 0.385, 0.125, 0.2019], ["As", 0.1151, 0.875, 0.2019], ["As", 0.385, 0.625, 0.2019], ["As", 0.6151, 0.375, 0.2019], ["As", 0.885, 0.125, 0.2019], ["As", 0.6151, 0.875, 0.2019], ["As", 0.885, 0.625, 0.2019], ["Ga", 0.0, 0.25, 0.1615], ["In", 0.25, 0.0, 0.1615], ["Ga", 0.0, 0.75, 0.1615], ["In", 0.25, 0.5, 0.1615], ["Ga", 0.5, 0.25, 0.1615], ["In", 0.75, 0.0, 0.1615], ["Ga", 0.5, 0.75, 0.1615], ["In", 0.75, 0.5, 0.1615], ["As", 0.1151, 0.125, 0.1211], ["As", 0.385, 0.375, 0.1211], ["As", 0.1151, 0.625, 0.1211], ["As", 0.385, 0.875, 0.1211], ["As", 0.6151, 0.125, 0.1211], ["As", 0.885, 0.375, 0.1211], ["As", 0.6151, 0.625, 0.1211], ["As", 0.885, 0.875, 0.1211], ["Ga", 0.0028, 0.0058, 0.0786], ["In", 0.2378, 0.2591, 0.0791], ["Ga", 0.9955, 0.5055, 0.0815], ["In", 0.2503, 0.7518, 0.0798], ["Ga", 0.4975, 0.9978, 0.0812], ["In", 0.7526, 0.2448, 0.08], ["Ga", 0.4961, 0.5004, 0.082], ["In", 0.7526, 0.7454, 0.0816], ["As", 0.0942, 0.3837, 0.0379], ["As", 0.3647, 0.1119, 0.0423], ["As", 0.1227, 0.8841, 0.0382], ["As", 0.3817, 0.6181, 0.0413], ["As", 0.6035, 0.3645, 0.0436], ["As", 0.8771, 0.1203, 0.0347], ["As", 0.6165, 0.8702, 0.043], ["As", 0.8737, 0.6139, 0.0394], ["Ga", 0.9434, 0.2826, 0.9968], ["In", 0.2686, 0.9904, 0.9894], ["Ga", 0.9745, 0.7728, 0.0091], ["In", 0.227, 0.5141, 0.9985], ["Ga", 0.5074, 0.21, 0.0082], ["In", 0.7457, 0.9765, 0.9966], ["Ga", 0.5281, 0.7203, 0.0063], ["In", 0.7213, 0.485, 0.9987], ["O", 0.8616, 0.8433, 0.9793], ["Nb", 0.9307, 0.3631, 0.8516], ["O", 0.2222, 0.2969, 0.4501], ["O", 0.5954, 0.4798, 0.6697], ["O", 0.6199, 0.3939, 0.952], ["O", 0.5488, 0.5384, 0.757], ["O", 0.2775, 0.4429, 0.6562], ["Nb", 0.7873, 0.1672, 0.8174], ["O", 0.9222, 0.2595, 0.8115], ["O", 0.0492, 0.641, 0.7748], ["O", 0.6194, 0.6918, 0.7128], ["O", 0.7006, 0.4641, 0.8907], ["Nb", 0.9036, 0.1851, 0.5227], ["O", 0.008, 0.6919, 0.9012], ["O", 0.1656, 0.2012, 0.6289], ["Nb", 0.1548, 0.3641, 0.6341], ["Nb", 0.8887, 0.5085, 0.6749], ["O", 0.9815, 0.0827, 0.496], ["O", 0.3639, 0.4219, 0.9763], ["Nb", 0.6359, 0.3282, 0.6767], ["Nb", 0.5858, 0.9362, 0.4901], ["Nb", 0.7448, 0.5172, 0.4398], ["O", 0.3358, 0.3862, 0.5163], ["O", 0.0986, 0.5856, 0.4239], ["O", 0.6526, 0.9211, 0.5414], ["Nb", 0.4425, 0.7482, 0.5497], ["Nb", 0.4523, 0.4291, 0.554], ["O", 0.1343, 0.9612, 0.5866], ["O", 0.7061, 0.882, 0.4659], ["O", 0.0792, 0.9857, 0.658], ["O", 0.7671, 0.6127, 0.6537], ["Nb", 0.5875, 0.6866, 0.9261], ["Nb", 0.6127, 0.6581, 0.6626], ["Nb", 0.0841, 0.9425, 0.4725], ["O", 0.1167, 0.7822, 0.71], ["O", 0.1874, 0.971, 0.5121], ["O", 0.1759, 0.8415, 0.4493], ["O", 0.4659, 0.8678, 0.583], ["O", 0.7466, 0.0578, 0.8546], ["O", 0.5222, 0.7858, 0.9577], ["Nb", 0.5673, 0.0772, 0.9357], ["O", 0.5479, 0.4442, 0.5962], ["O", 0.8, 0.3801, 0.6771], ["O", 0.4867, 0.557, 0.9275], ["O", 0.6258, 0.6225, 0.9813], ["Nb", 0.3641, 0.914, 0.896], ["Nb", 0.7736, 0.1338, 0.6091], ["O", 0.4029, 0.3971, 0.8925], ["O", 0.0352, 0.7513, 0.5771], ["O", 0.4809, 0.8134, 0.5055], ["O", 0.3465, 0.396, 0.5923], ["O", 0.5489, 0.6016, 0.8598], ["O", 0.1188, 0.5001, 0.9442], ["O", 0.3955, 0.8745, 0.8456], ["Nb", 0.1204, 0.6362, 0.7343], ["O", 0.9117, 0.0953, 0.6299], ["O", 0.4282, 0.5806, 0.5436], ["Nb", 0.1394, 0.855, 0.547], ["O", 0.6709, 0.4, 0.4637], ["O", 0.5909, 0.7082, 0.5669], ["O", 0.4914, 0.9763, 0.4507], ["O", 0.3476, 0.5274, 0.8289], ["Nb", 0.7456, 0.899, 0.8573], ["O", 0.8059, 0.6459, 0.4596], ["O", 0.0406, 0.2742, 0.9587], ["O", 0.9014, 0.9218, 0.7151], ["O", 0.4274, 0.3845, 0.7753], ["O", 0.5795, 0.4046, 0.8277], ["O", 0.3928, 0.9814, 0.9478], ["O", 0.2378, 0.6693, 0.9716], ["O", 0.6408, 0.1589, 0.4315], ["O", 0.7957, 0.7601, 0.759], ["O", 0.8323, 0.0526, 0.7846], ["O", 0.4638, 0.2516, 0.463], ["Nb", 0.0677, 0.0875, 0.6104], ["Nb", 0.1645, 0.1268, 0.91], ["Nb", 0.588, 0.3709, 0.7741], ["O", 0.6612, 0.2015, 0.9182], ["Nb", 0.0108, 0.8691, 0.6821], ["O", 0.6156, 0.8821, 0.823], ["O", 0.8616, 0.4299, 0.4159], ["O", 0.6802, 0.6538, 0.8103], ["O", 0.8537, 0.8797, 0.8992], ["Nb", 0.8917, 0.7606, 0.9296], ["O", 0.4795, 0.3111, 0.6603], ["O", 0.0917, 0.4139, 0.5896], ["O", 0.0804, 0.3969, 0.8661], ["O", 0.7907, 0.2744, 0.8651], ["O", 0.6642, 0.2293, 0.7945], ["O", 0.6122, 0.7948, 0.6399], ["O", 0.5911, 0.0981, 0.5042], ["Nb", 0.3534, 0.3601, 0.4667], ["O", 0.81, 0.5588, 0.7222], ["O", 0.7237, 0.4657, 0.7822], ["O", 0.6308, 0.5832, 0.4122], ["O", 0.82, 0.3543, 0.9715], ["O", 0.8441, 0.8538, 0.8235], ["O", 0.0242, 0.5539, 0.7038], ["O", 0.1064, 0.0647, 0.4287], ["O", 0.0173, 0.1547, 0.5685], ["Nb", 0.4617, 0.3808, 0.941], ["O", 0.8433, 0.3258, 0.5989], ["Nb", 0.1589, 0.6895, 0.9284], ["O", 0.7923, 0.7883, 0.5909], ["O", 0.7627, 0.6703, 0.9292], ["O", 0.9136, 0.3769, 0.9078], ["Nb", 0.3973, 0.5501, 0.7793], ["O", 0.2618, 0.0294, 0.8816], ["O", 0.9503, 0.7697, 0.6488], ["O", 0.0353, 0.3797, 0.6633], ["O", 0.6812, 0.2135, 0.6432], ["O", 0.8732, 0.5688, 0.5648], ["O", 0.4494, 0.6961, 0.7977], ["O", 0.027, 0.8367, 0.5087], ["O", 0.2754, 0.5798, 0.7479], ["O", 0.4099, 0.4793, 0.4385], ["O", 0.9501, 0.5461, 0.6275], ["Nb", 0.0844, 0.3691, 0.9198], ["O", 0.2694, 0.7676, 0.5497], ["Nb", 0.6179, 0.2416, 0.4861], ["Nb", 0.4376, 0.4497, 0.6367], ["O", 0.1456, 0.0538, 0.9543], ["Nb", 0.9104, 0.6911, 0.5998], ["O", 0.5604, 0.331, 0.5264], ["O", 0.5998, 0.0978, 0.9909], ["O", 0.7822, 0.223, 0.4908], ["O", 0.026, 0.8879, 0.7788], ["O", 0.7936, 0.1323, 0.5577], ["Nb", 0.6879, 0.5157, 0.8364], ["Nb", 0.7103, 0.6291, 0.7531], ["O", 0.0283, 0.7283, 0.964], ["Nb", 0.749, 0.3394, 0.9176], ["O", 0.5065, 0.0039, 0.8935], ["O", 0.0361, 0.169, 0.8886], ["O", 0.4386, 0.7375, 0.8922], ["O", 0.2516, 0.5983, 0.8947], ["O", 0.231, 0.8253, 0.9158], ["O", 0.6808, 0.9759, 0.9424], ["O", 0.9427, 0.9058, 0.4354], ["O", 0.4632, 0.2231, 0.9558], ["O", 0.6934, 0.0021, 0.6116], ["O", 0.9471, 0.3434, 0.5299], ["O", 0.4593, 0.6096, 0.6446], ["Nb", 0.3932, 0.5531, 0.8784], ["Nb", 0.8853, 0.8998, 0.7695], ["O", 0.857, 0.4945, 0.8395], ["Nb", 0.9338, 0.4226, 0.5752], ["O", 0.6177, 0.2992, 0.7267], ["Nb", 0.5181, 0.7694, 0.8395], ["Nb", 0.6368, 0.8555, 0.5869], ["O", 0.2219, 0.2763, 0.9173], ["O", 0.6435, 0.7853, 0.8831]]}, "structure_after_r2scan": {"lattice_angstrom": [[11.782, 0.0, 0.0], [0.0, 11.782, 0.0], [0.0, 0.0, 36.478]], "sites_fractional": [["Ga", 0.0013, 0.9915, 0.3955], ["In", 0.2023, 0.1972, 0.4033], ["Ga", 0.9967, 0.5068, 0.3951], ["In", 0.1918, 0.7169, 0.4054], ["Ga", 0.5533, 0.048, 0.4105], ["In", 0.7549, 0.2629, 0.4007], ["Ga", 0.4961, 0.5115, 0.3968], ["In", 0.8093, 0.789, 0.4242], ["As", 0.1125, 0.3625, 0.3629], ["As", 0.3909, 0.1271, 0.3693], ["As", 0.1159, 0.8668, 0.3578], ["As", 0.3745, 0.6446, 0.3656], ["As", 0.6069, 0.3726, 0.3604], ["As", 0.8863, 0.1309, 0.3623], ["As", 0.6366, 0.8804, 0.3738], ["As", 0.8772, 0.6469, 0.3639], ["Ga", 0.0009, 0.251, 0.3208], ["In", 0.2598, 0.0025, 0.3245], ["Ga", 0.9961, 0.7483, 0.3203], ["In", 0.2526, 0.5003, 0.3252], ["Ga", 0.4932, 0.2454, 0.3226], ["In", 0.747, 0.9958, 0.3245], ["Ga", 0.507, 0.7622, 0.3269], ["In", 0.7506, 0.5057, 0.3243], ["As", 0.1151, 0.125, 0.2826], ["As", 0.385, 0.375, 0.2826], ["As", 0.1151, 0.625, 0.2826], ["As", 0.385, 0.875, 0.2826], ["As", 0.6151, 0.125, 0.2826], ["As", 0.885, 0.375, 0.2826], ["As", 0.6151, 0.625, 0.2826], ["As", 0.885, 0.875, 0.2826], ["Ga", 0.0, 0.0, 0.2422], ["In", 0.25, 0.25, 0.2422], ["Ga", 0.0, 0.5, 0.2422], ["In", 0.25, 0.75, 0.2422], ["Ga", 0.5, 0.0, 0.2422], ["In", 0.75, 0.25, 0.2422], ["Ga", 0.5, 0.5, 0.2422], ["In", 0.75, 0.75, 0.2422], ["As", 0.1151, 0.375, 0.2019], ["As", 0.385, 0.125, 0.2019], ["As", 0.1151, 0.875, 0.2019], ["As", 0.385, 0.625, 0.2019], ["As", 0.6151, 0.375, 0.2019], ["As", 0.885, 0.125, 0.2019], ["As", 0.6151, 0.875, 0.2019], ["As", 0.885, 0.625, 0.2019], ["Ga", 0.0, 0.25, 0.1615], ["In", 0.25, 0.0, 0.1615], ["Ga", 0.0, 0.75, 0.1615], ["In", 0.25, 0.5, 0.1615], ["Ga", 0.5, 0.25, 0.1615], ["In", 0.75, 0.0, 0.1615], ["Ga", 0.5, 0.75, 0.1615], ["In", 0.75, 0.5, 0.1615], ["As", 0.1151, 0.125, 0.1211], ["As", 0.385, 0.375, 0.1211], ["As", 0.1151, 0.625, 0.1211], ["As", 0.385, 0.875, 0.1211], ["As", 0.6151, 0.125, 0.1211], ["As", 0.885, 0.375, 0.1211], ["As", 0.6151, 0.625, 0.1211], ["As", 0.885, 0.875, 0.1211], ["Ga", 0.0017, 0.0051, 0.0801], ["In", 0.2447, 0.2534, 0.0786], ["Ga", 0.0004, 0.5011, 0.0813], ["In", 0.2574, 0.7444, 0.0809], ["Ga", 0.5001, 0.9968, 0.0805], ["In", 0.7555, 0.2427, 0.0795], ["Ga", 0.5011, 0.4971, 0.0813], ["In", 0.7543, 0.7435, 0.0811], ["As", 0.111, 0.3883, 0.0375], ["As", 0.3701, 0.1083, 0.0394], ["As", 0.1189, 0.8744, 0.0424], ["As", 0.3976, 0.625, 0.0401], ["As", 0.6088, 0.3629, 0.0417], ["As", 0.8912, 0.1246, 0.0348], ["As", 0.6269, 0.8757, 0.0413], ["As", 0.8789, 0.6096, 0.0393], ["Ga", 0.9663, 0.2889, 0.9973], ["In", 0.2477, 0.9765, 0.9945], ["Ga", 0.987, 0.7593, 0.0084], ["In", 0.2532, 0.5156, 0.9977], ["Ga", 0.5174, 0.2062, 0.0064], ["In", 0.773, 0.9728, 0.9966], ["Ga", 0.5433, 0.7291, 0.0029], ["In", 0.7327, 0.4853, 0.9978], ["O", 0.8789, 0.8329, 0.9783], ["Nb", 0.97, 0.3644, 0.8515], ["O", 0.2292, 0.2834, 0.451], ["O", 0.6784, 0.4497, 0.6523], ["O", 0.6479, 0.3981, 0.9505], ["O", 0.6042, 0.5485, 0.757], ["O", 0.3285, 0.417, 0.6579], ["Nb", 0.8247, 0.1713, 0.8174], ["O", 0.958, 0.2629, 0.8106], ["O", 0.1036, 0.6414, 0.7751], ["O", 0.6906, 0.6834, 0.7107], ["O", 0.7393, 0.471, 0.8905], ["Nb", 0.9198, 0.1795, 0.5287], ["O", 0.0209, 0.6673, 0.9015], ["O", 0.1981, 0.1849, 0.6272], ["Nb", 0.2069, 0.346, 0.6325], ["Nb", 0.9563, 0.498, 0.6747], ["O", 0.9869, 0.0812, 0.4984], ["O", 0.3895, 0.4229, 0.974], ["Nb", 0.7127, 0.3118, 0.6747], ["Nb", 0.5911, 0.9242, 0.4893], ["Nb", 0.7455, 0.5118, 0.4418], ["O", 0.3435, 0.3849, 0.5164], ["O", 0.0984, 0.5836, 0.4224], ["O", 0.6644, 0.9004, 0.5404], ["Nb", 0.4496, 0.7231, 0.5455], ["Nb", 0.4535, 0.4072, 0.5565], ["O", 0.1725, 0.9585, 0.5837], ["O", 0.7103, 0.8758, 0.4636], ["O", 0.1264, 0.9869, 0.6602], ["O", 0.8334, 0.5979, 0.6533], ["Nb", 0.6113, 0.6886, 0.9245], ["Nb", 0.6692, 0.6206, 0.6641], ["Nb", 0.092, 0.943, 0.4697], ["O", 0.1529, 0.7861, 0.7105], ["O", 0.1962, 0.974, 0.5084], ["O", 0.1824, 0.8421, 0.4466], ["O", 0.4821, 0.819, 0.5833], ["O", 0.7833, 0.0609, 0.855], ["O", 0.5472, 0.796, 0.9542], ["Nb", 0.6125, 0.0923, 0.9358], ["O", 0.5569, 0.4579, 0.5947], ["O", 0.8675, 0.365, 0.6791], ["O", 0.5123, 0.557, 0.9258], ["O", 0.6406, 0.6275, 0.9796], ["Nb", 0.3767, 0.8959, 0.904], ["Nb", 0.7945, 0.0688, 0.6131], ["O", 0.4377, 0.3949, 0.8902], ["O", 0.0622, 0.7587, 0.5775], ["O", 0.49, 0.7989, 0.502], ["O", 0.3769, 0.3442, 0.5958], ["O", 0.5895, 0.6145, 0.8611], ["O", 0.1522, 0.4884, 0.9442], ["O", 0.4368, 0.8905, 0.8486], ["Nb", 0.1734, 0.6416, 0.7344], ["O", 0.9403, 0.022, 0.6262], ["O", 0.4161, 0.5648, 0.5501], ["Nb", 0.1556, 0.8527, 0.5427], ["O", 0.6786, 0.3914, 0.4667], ["O", 0.6127, 0.6813, 0.5525], ["O", 0.4983, 0.9747, 0.4509], ["O", 0.3949, 0.5286, 0.8255], ["Nb", 0.7823, 0.9029, 0.8576], ["O", 0.8112, 0.6401, 0.4597], ["O", 0.0622, 0.2663, 0.959], ["O", 0.9418, 0.9294, 0.7164], ["O", 0.4777, 0.3937, 0.7706], ["O", 0.6188, 0.4201, 0.8257], ["O", 0.3533, 0.9193, 0.9532], ["O", 0.2622, 0.6683, 0.9672], ["O", 0.653, 0.159, 0.4339], ["O", 0.8613, 0.7537, 0.7588], ["O", 0.8699, 0.0563, 0.7849], ["O", 0.4726, 0.2446, 0.4653], ["Nb", 0.0987, 0.0682, 0.6109], ["Nb", 0.1786, 0.1125, 0.9116], ["Nb", 0.6354, 0.3778, 0.773], ["O", 0.6888, 0.2162, 0.9129], ["Nb", 0.0479, 0.874, 0.6833], ["O", 0.6574, 0.8856, 0.8223], ["O", 0.8587, 0.4257, 0.4152], ["O", 0.7362, 0.6581, 0.8099], ["O", 0.8879, 0.8707, 0.8988], ["Nb", 0.9142, 0.75, 0.9296], ["O", 0.5455, 0.2901, 0.6611], ["O", 0.1473, 0.405, 0.589], ["O", 0.1197, 0.3887, 0.867], ["O", 0.8277, 0.2796, 0.8637], ["O", 0.7019, 0.234, 0.794], ["O", 0.6389, 0.7305, 0.6324], ["O", 0.6016, 0.0858, 0.505], ["Nb", 0.3594, 0.3499, 0.4669], ["O", 0.8708, 0.5481, 0.7219], ["O", 0.7756, 0.4673, 0.7829], ["O", 0.6306, 0.5754, 0.4144], ["O", 0.8461, 0.3604, 0.9706], ["O", 0.8848, 0.8603, 0.824], ["O", 0.0852, 0.5503, 0.7037], ["O", 0.1065, 0.0639, 0.4273], ["O", 0.0307, 0.1438, 0.5728], ["Nb", 0.4894, 0.3819, 0.9394], ["O", 0.8952, 0.3446, 0.6016], ["Nb", 0.1766, 0.6698, 0.9252], ["O", 0.818, 0.7614, 0.589], ["O", 0.7803, 0.6666, 0.9271], ["O", 0.9489, 0.3781, 0.9073], ["Nb", 0.4504, 0.5627, 0.7777], ["O", 0.2775, 0.0124, 0.8862], ["O", 0.9865, 0.7761, 0.6494], ["O", 0.0875, 0.3747, 0.662], ["O", 0.7456, 0.1753, 0.649], ["O", 0.9257, 0.5669, 0.5656], ["O", 0.4937, 0.7064, 0.7974], ["O", 0.0391, 0.8344, 0.507], ["O", 0.3307, 0.5955, 0.7458], ["O", 0.41, 0.4652, 0.4362], ["O", 0.0177, 0.5491, 0.6279], ["Nb", 0.1165, 0.3556, 0.9205], ["O", 0.2813, 0.7619, 0.5394], ["Nb", 0.6288, 0.2311, 0.4892], ["Nb", 0.4879, 0.4217, 0.6407], ["O", 0.1404, 0.0409, 0.9547], ["Nb", 0.9498, 0.6841, 0.6029], ["O", 0.5631, 0.3147, 0.5302], ["O", 0.621, 0.0989, 0.9898], ["O", 0.789, 0.2218, 0.5005], ["O", 0.0711, 0.8981, 0.7792], ["O", 0.8104, 0.1157, 0.5653], ["Nb", 0.7315, 0.5257, 0.8366], ["Nb", 0.7739, 0.6237, 0.7531], ["O", 0.05, 0.719, 0.9635], ["Nb", 0.7833, 0.3476, 0.9171], ["O", 0.509, 0.0075, 0.9092], ["O", 0.0593, 0.1701, 0.8875], ["O", 0.4555, 0.7343, 0.8914], ["O", 0.2811, 0.5814, 0.8918], ["O", 0.2351, 0.7991, 0.9045], ["O", 0.7308, 0.9948, 0.9408], ["O", 0.9472, 0.9027, 0.4343], ["O", 0.491, 0.2234, 0.9539], ["O", 0.6979, 0.9516, 0.6133], ["O", 0.9823, 0.3305, 0.5305], ["O", 0.5107, 0.5604, 0.6664], ["Nb", 0.4256, 0.5526, 0.8765], ["Nb", 0.9294, 0.9033, 0.7713], ["O", 0.9002, 0.4989, 0.8407], ["Nb", 0.9879, 0.4212, 0.5744], ["O", 0.6776, 0.3183, 0.7246], ["Nb", 0.5474, 0.7865, 0.8411], ["Nb", 0.661, 0.8059, 0.5802], ["O", 0.2492, 0.2561, 0.9198], ["O", 0.665, 0.8046, 0.8848]]}, "definitions": "The barrier for holes is the channel's valence edge less the insulator's, and that for electrons is the insulator's conduction edge less the channel's. By our own rule, the glass's valence edge passes over one filled level for every 20 anions, which in oxides usually puts it 0.2 to 0.7 eV under the highest, and with nitrogen can put it further. Its conduction edge passes over up to as many empty levels that are spread over fewer than ten atoms.", "run_times": ["r²SCAN and HSE06 on the channel's crystal in our DFT code (8 atoms): 279 s on 16 vCPUs (AMD EPYC).", "melt, quench and vibrations of the glass with PET-MAD, 6 runs (98 atoms): 1,696 to 1,790 s each on 4 vCPUs (Intel Xeon).", "r²SCAN relaxation of the glass in our DFT code, 6 runs (98 atoms): 217 to 749 s each on 16 vCPUs (AMD EPYC, Intel Xeon).", "levels of the glass in our DFT code, once with HSE06 and twice with dielectric-dependent PBE0, 6 runs (98 atoms): 242 to 459 s each on 16 vCPUs (AMD EPYC).", "melt and quench of the insulator on the channel with PET-MAD, 10 runs (240 atoms): 954 to 1,550 s each on 16 vCPUs (AMD EPYC, Intel Xeon).", "r²SCAN relaxation of the stack in our DFT code, 10 runs (240 atoms): 409 to 999 s each on 16 vCPUs (AMD EPYC, Intel Xeon)."]}